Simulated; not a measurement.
{"formula": "W2AlB2", "space_group": "P4/mbm", "property": "orbital make-up of the electronic states", "method": {"name": "r²SCAN, with Löwdin's projections of the states", "program": "our DFT code", "known_error": "In our tests on 61 crystals, our DFT code and VASP agreed within 0.05 eV on a centre and 1 point on a share nine times in ten, but another choice of orbitals often changes a share by 10 to 60% of itself, and typically moves a centre by 0.1 eV, or by 0.3 for an early metal's d and 0.7 for a metal's p."}, "notes": ["Our DFT code projects the states on free atoms' orbitals, made orthogonal by Löwdin's method, and our own script averages over energy, so counts and shares are approximate.", "A shell's centre is the mean energy of the middle 80% of its filled states, over all its element's atoms, and its marks are the means around their 10% and 90% points. Its count includes its share of the bonds, so a formally empty shell has one too.", "Energies are from the Fermi level, and states are counted down to −17 eV. A shell may have gaps between its marks, so its centre is a mean and needn't be a level. Weight in a distant band can pull a mark far out, and the centre too.", "Densities of states are of both spins, and are converged to about 5%, except beside narrow peaks and in dips. Those at the Fermi level are averaged over about 0.1 eV, so beside a steep edge they take in its tail.", "The rest of the states lies in shells that aren't named, such as most elements' outer s, or in no orbital, as between the atoms. Most metals' empty p shells aren't projected on, so their neighbours' counts and shares take in part of that weight.", "These states are calculated without spin–orbit coupling, which would split W 5d."], "values": {"filled_shells": {"W 5d": {"electrons_per_atom": 5.1, "centre_eV": -3.22, "lower_mark_eV": -7.6, "upper_mark_eV": -0.5}, "Al 3p": {"electrons_per_atom": 1.9, "centre_eV": -5.28, "lower_mark_eV": -10.4, "upper_mark_eV": -1.7}, "B 2p": {"electrons_per_atom": 2.6, "centre_eV": -4.91, "lower_mark_eV": -8.9, "upper_mark_eV": -1.9}}, "states_at_the_fermi_level_per_eV_per_atom": 0.35, "mean_states_per_eV_per_atom_in_ranges_from_the_fermi_level": {"−1.5 to 0 eV": 0.56, "−0.3 to 0 eV": 0.54, "0 to 0.3 eV": 0.22, "0 to 1.5 eV": 0.16}, "shares_at_the_fermi_level_percent": {"W 5d": 82, "B 2p": 7, "Al 3p": 5, "the rest": 6}, "states_at_the_fermi_level_per_eV_per_atom_of_its_element": {"W 5d": 0.72, "Al 3p": 0.081, "B 2p": 0.061}}, "structure": {"cell": {"a": 5.859, "c": 3.158}, "sites": [["W", "4g", 0.1748, 0.6748, 0], ["Al", "2b", 0, 0, 0.5], ["B", "4h", 0.3865, 0.8865, 0.5]], "relaxed_in": "r²SCAN", "starting_structure": "a calculated one from the Open Quantum Materials Database"}, "ground_state": {"method": "r²SCAN", "program": "our DFT code", "energy_above_hull_meV_per_atom": 4, "magnetic_order": "none"}, "notes_on_the_results": {"notes": ["Within 1.5 eV of the Fermi level the density of states, per eV and atom and averaged over about 0.1 eV, is highest (0.72) at −0.70 eV. It stays above half of that from −1.48 to −0.03 eV. Within 1.5 eV of the Fermi level it is lowest (0.11) at +0.65 eV."]}, "run_times": {"this_property": ["Our DFT code, r²SCAN single point with density of states (10 atoms, 396 k-points, 2,541-point k-mesh for the density of states): 9 s on 16 vCPUs (AMD EPYC)."]}}